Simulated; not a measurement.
{"formula": "LaIrZn2Al", "space_group": "Imm2", "property": "plasma frequency and Fermi velocity", "method": {"name": "r²SCAN", "program": "The DFT code and BoltzTraP2 26.3.1", "known_error": "In our tests on 28 metals, its plasma frequencies missed the measured ones by 13% in the median and were mostly too high, most of all in the magnets Fe and FeSn, at 1.7 and 2.6 times the measured."}, "notes": ["BoltzTraP2 interpolated the bands from 331 irreducible k-points. The sums over the Fermi surface are at 300 K, without spin–orbit coupling. The plasma frequency is Drude's, unscreened. All electrons are taken to have one mean free path λ, which isn't calculated. Correlations that make electrons heavier are left out."], "structure": {"cell": {"a": 4.041, "b": 4.282, "c": 11.15}, "sites": [["La", "2a", 0, 0, 0], ["Ir", "2a", 0, 0, 0.3876], ["Zn", "2a", 0, 0, 0.6155], ["Zn", "2b", 0, 0.5, 0.2574], ["Al", "2b", 0, 0.5, 0.7577]], "relaxed_in": "r²SCAN", "starting_structure": "a calculated one from the Alexandria database"}, "values": {"plasma_frequency_eV": 4.83, "rms_fermi_velocity_1e5_m_per_s": 5.73, "resistivity_times_mean_free_path_1e-16_ohm_m2": 12.9, "lowest_plasma_frequency_eV": 3.29, "highest_plasma_frequency_eV": 5.81, "resistivity_times_mean_free_path_along_best_axis_1e-16_ohm_m2": 9.55, "resistivity_times_mean_free_path_along_worst_axis_1e-16_ohm_m2": 29.2}, "ground_state": {"method": "r²SCAN", "program": "dft", "energy_above_hull_meV_per_atom": 106, "magnetic_order": "none"}, "notes_on_the_results": {"notes": ["The plasma frequency is 5.81 eV along a, 5.05 along b and 3.29 along c, with a root mean square of 4.83. On their own k-mesh, these sums have 0.53 states per eV and atom at the Fermi level.", "The resistivity times λ is 9.55 × 10⁻¹⁶ Ω m² along a, 10.8 along b and 29.2 along c, with a harmonic mean of 12.9."]}, "run_times": {"this_property": ["r²SCAN single point with band energies, 3 runs (5 atoms, 480 k-points): from 26 s (bands at 152 k-points) to 34 s (bands at 320 k-points) on 4 vCPUs (Intel Xeon), summing to 92 s.", "BoltzTraP2, band interpolation and Boltzmann transport, 2 runs (5 atoms, 5 bands): 7 s (331 irreducible k-points) and 8 s (152 irreducible k-points) on 4 vCPUs (Intel Xeon).", "Together these used 7.1 vCPU-minutes."]}}